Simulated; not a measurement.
{"material": "amorphous Zr₀.₉Si₀.₁O₁.₂₂N₀.₅₂ on 4H-SiC", "family": "amorphous insulators on GaN and silicon carbide", "design": {"channel": "4H-SiC", "host": "Zr", "guest": "Si", "share": 0.1, "nitrogen": 0.3}, "what": "one periodic stack of amorphous Zr₀.₉Si₀.₁O₁.₂₂N₀.₅₂ and 4H-SiC(0001), with two interfaces", "formula": "Zr32C120H24N22O51Si124", "method": "Quenched from the melt with the learned potential PET-MAD, and partly relaxed in r²SCAN with the channel's inner planes held. The barriers use this stack's line-up, HSE06 edges for the channel, and dielectric-dependent PBE0 edges for the vibrating glass. The channel is two mirrored halves, whose backs are capped with hydrogen and face each other across a gap.", "check_against_measurements": {"summary": "Barriers for holes were compared with 18 photoemission values from three groups, mostly of simple oxides on GaN. A change of insulator within one group's values was 0.63 eV off, against 1.03 eV for predicting no change, but among the metal oxides alone it was hardly better than predicting no change. Barriers for electrons failed the same check (1.6 eV off, no better than no change), and oxynitrides, the interface's own dipole and the other properties are unchecked.", "properties": {"barrier for holes": {"bar": "missed, with an error in a change of 0.63 eV, where 0.5 was allowed and predicting no change gives 1.03", "least_change_taken_as_resolved": "0.65 eV"}}, "failed": {"barrier for electrons": "an error in a change of 1.63 eV, against a bar of 0.50 and 1.60 for predicting no change"}}, "known_limit": "Against 12 measured cases on GaN and SiC, ten of this method's conduction edges were within about 0.8 eV, as often high as low. MgO's was about 3 eV too low, and that of an oxide of Al and Ti 1.5 eV too high. So a change in the barrier for electrons between insulators was no better than predicting none.", "caveats": ["By our own rule, a cell is partly crystallised if its cations' strongest Bragg peak is over half a perfect crystal's. Glassy ones have 0.15 to 0.4 of it, and some lie between.", "The hybrid's gaps of these glasses can miss those of real films by about 2 eV either way. Silica's is 9.9 eV against a measured 8.9 (Afanas'ev and Stesmans, 2000), and MgO's barriers on GaN are 2.3 eV for holes and 0.1 for electrons, against a measured 1.2 and 2.8 (Supardan and colleagues, 2019)."], "quench_ps": 13.8, "partly_crystallised": false, "strongest_bragg_peak_of_the_cations": 0.397, "barriers_ev": {"electrons": -0.281, "holes": 1.201}, "r2scan_gap_at_one_k_point_ev": 2.229, "largest_force_left_ev_angstrom": 0.105, "structure_from_learned_potential": {"lattice_angstrom": [[9.228, 5.328, 0.0], [-9.228, 5.328, 0.0], [0.0, 0.0, 44.077]], "sites_fractional": [["Si", 0.9992, 0.5001, 0.6228], ["Si", 0.1702, 0.8393, 0.6238], ["Si", 0.9977, 0.9993, 0.6217], ["Si", 0.1641, 0.3314, 0.6215], ["Si", 0.3297, 0.6669, 0.6224], ["Si", 0.3357, 0.1682, 0.6208], ["Si", 0.496, 0.4977, 0.6231], ["Si", 0.6593, 0.8269, 0.6204], ["Si", 0.5019, 0.0007, 0.6198], ["Si", 0.6678, 0.3361, 0.6212], ["Si", 0.8327, 0.6668, 0.6215], ["Si", 0.8326, 0.1671, 0.6203], ["C", 0.1644, 0.6686, 0.6086], ["C", 0.3345, 0.0008, 0.6071], ["C", 0.1654, 0.1659, 0.6075], ["C", 0.3312, 0.4996, 0.6083], ["C", 0.4965, 0.8314, 0.6066], ["C", 0.5009, 0.3361, 0.6073], ["C", 0.6638, 0.6628, 0.6079], ["C", 0.8293, 0.9971, 0.6076], ["C", 0.6673, 0.1688, 0.6068], ["C", 0.835, 0.502, 0.6075], ["C", 0.0005, 0.8338, 0.6081], ["C", 0.9999, 0.3343, 0.6075], ["Si", 0.166, 0.6672, 0.5653], ["Si", 0.333, 0.9996, 0.5645], ["Si", 0.1663, 0.1665, 0.5647], ["Si", 0.333, 0.4998, 0.565], ["Si", 0.499, 0.8327, 0.5642], ["Si", 0.5003, 0.3343, 0.5646], ["Si", 0.6659, 0.6654, 0.5647], ["Si", 0.8326, 0.9993, 0.5646], ["Si", 0.6667, 0.1672, 0.5642], ["Si", 0.8341, 0.5007, 0.5647], ["Si", 0.0005, 0.8332, 0.565], ["Si", 0.0002, 0.3339, 0.5646], ["C", 0.1667, 0.5, 0.5505], ["C", 0.3333, 0.8333, 0.5505], ["C", 0.1667, 1.0, 0.5505], ["C", 0.3333, 0.3333, 0.5505], ["C", 0.5, 0.6667, 0.5505], ["C", 0.5, 0.1667, 0.5505], ["C", 0.6667, 0.5, 0.5505], ["C", 0.8333, 0.8333, 0.5505], ["C", 0.6667, 1.0, 0.5505], ["C", 0.8333, 0.3333, 0.5505], ["C", 0.0, 0.6667, 0.5505], ["C", 0.0, 0.1667, 0.5505], ["Si", 0.1667, 0.5, 0.5075], ["Si", 0.3333, 0.8333, 0.5075], ["Si", 0.1667, 1.0, 0.5075], ["Si", 0.3333, 0.3333, 0.5075], ["Si", 0.5, 0.6667, 0.5075], ["Si", 0.5, 0.1667, 0.5075], ["Si", 0.6667, 0.5, 0.5075], ["Si", 0.8333, 0.8333, 0.5075], ["Si", 0.6667, 1.0, 0.5075], ["Si", 0.8333, 0.3333, 0.5075], ["Si", 0.0, 0.6667, 0.5075], ["Si", 0.0, 0.1667, 0.5075], ["C", 0.1667, 0.6667, 0.4932], ["C", 0.3333, 0.0, 0.4932], ["C", 0.1667, 0.1667, 0.4932], ["C", 0.3333, 0.5, 0.4932], ["C", 0.5, 0.8333, 0.4932], ["C", 0.5, 0.3333, 0.4932], ["C", 0.6667, 0.6667, 0.4932], ["C", 0.8333, 0.0, 0.4932], ["C", 0.6667, 0.1667, 0.4932], ["C", 0.8333, 0.5, 0.4932], ["C", 0.0, 0.8333, 0.4932], ["C", 0.0, 0.3333, 0.4932], ["Si", 0.1667, 0.6667, 0.4503], ["Si", 0.3333, 0.0, 0.4503], ["Si", 0.1667, 0.1667, 0.4503], ["Si", 0.3333, 0.5, 0.4503], ["Si", 0.5, 0.8333, 0.4503], ["Si", 0.5, 0.3333, 0.4503], ["Si", 0.6667, 0.6667, 0.4503], ["Si", 0.8333, 0.0, 0.4503], ["Si", 0.6667, 0.1667, 0.4503], ["Si", 0.8333, 0.5, 0.4503], ["Si", 0.0, 0.8333, 0.4503], ["Si", 0.0, 0.3333, 0.4503], ["C", 1.0, 0.5, 0.4362], ["C", 0.1667, 0.8333, 0.4362], ["C", 0.0, 0.0, 0.4362], ["C", 0.1667, 0.3333, 0.4362], ["C", 0.3333, 0.6667, 0.4362], ["C", 0.3333, 0.1667, 0.4362], ["C", 0.5, 0.5, 0.4362], ["C", 0.6667, 0.8333, 0.4362], ["C", 0.5, 1.0, 0.4362], ["C", 0.6667, 0.3333, 0.4362], ["C", 0.8333, 0.6667, 0.4362], ["C", 0.8333, 0.1667, 0.4362], ["Si", 1.0, 0.5, 0.3932], ["Si", 0.1667, 0.8333, 0.3932], ["Si", 0.0, 0.0, 0.3932], ["Si", 0.1667, 0.3333, 0.3932], ["Si", 0.3333, 0.6667, 0.3932], ["Si", 0.3333, 0.1667, 0.3932], ["Si", 0.5, 0.5, 0.3932], ["Si", 0.6667, 0.8333, 0.3932], ["Si", 0.5, 1.0, 0.3932], ["Si", 0.6667, 0.3333, 0.3932], ["Si", 0.8333, 0.6667, 0.3932], ["Si", 0.8333, 0.1667, 0.3932], ["C", 0.1667, 0.6667, 0.3789], ["C", 0.3333, 0.0, 0.3789], ["C", 0.1667, 0.1667, 0.3789], ["C", 0.3333, 0.5, 0.3789], ["C", 0.5, 0.8333, 0.3789], ["C", 0.5, 0.3333, 0.3789], ["C", 0.6667, 0.6667, 0.3789], ["C", 0.8333, 0.0, 0.3789], ["C", 0.6667, 0.1667, 0.3789], ["C", 0.8333, 0.5, 0.3789], ["C", 0.0, 0.8333, 0.3789], ["C", 0.0, 0.3333, 0.3789], ["H", 0.1667, 0.6667, 0.3547], ["H", 0.3333, 0.0, 0.3547], ["H", 0.1667, 0.1667, 0.3547], ["H", 0.3333, 0.5, 0.3547], ["H", 0.5, 0.8333, 0.3547], ["H", 0.5, 0.3333, 0.3547], ["H", 0.6667, 0.6667, 0.3547], ["H", 0.8333, 0.0, 0.3547], ["H", 0.6667, 0.1667, 0.3547], ["H", 0.8333, 0.5, 0.3547], ["H", 0.0, 0.8333, 0.3547], ["H", 0.0, 0.3333, 0.3547], ["Si", 0.0022, 0.5011, 0.0009], ["Si", 0.1674, 0.8336, 0.0], ["Si", 0.0029, 0.0005, 0.9988], ["Si", 0.1684, 0.337, 0.0011], ["Si", 0.3346, 0.6696, 0.0002], ["Si", 0.3306, 0.1684, 0.9984], ["Si", 0.4979, 0.5014, 0.9984], ["Si", 0.6637, 0.8338, 0.9972], ["Si", 0.4983, 0.0028, 0.9994], ["Si", 0.6616, 0.3366, 0.9977], ["Si", 0.8338, 0.6676, 0.9988], ["Si", 0.8335, 0.1706, 0.9999], ["C", 0.1686, 0.669, 0.0145], ["C", 0.3319, 0.0021, 0.0135], ["C", 0.1661, 0.1677, 0.0141], ["C", 0.3352, 0.5038, 0.014], ["C", 0.5003, 0.8362, 0.0135], ["C", 0.4972, 0.3353, 0.0132], ["C", 0.6654, 0.6676, 0.0125], ["C", 0.8329, 0.0002, 0.0126], ["C", 0.6653, 0.1703, 0.0133], ["C", 0.8319, 0.5002, 0.0133], ["C", 0.0006, 0.8336, 0.0136], ["C", 0.0003, 0.3341, 0.0151], ["Si", 0.1672, 0.6674, 0.0573], ["Si", 0.3331, 0.0006, 0.0568], ["Si", 0.1664, 0.1665, 0.0569], ["Si", 0.3341, 0.5008, 0.0571], ["Si", 0.5005, 0.834, 0.0567], ["Si", 0.4997, 0.3339, 0.0565], ["Si", 0.6663, 0.6668, 0.0563], ["Si", 0.8331, 0.9997, 0.0563], ["Si", 0.6665, 0.1677, 0.0566], ["Si", 0.8325, 0.4997, 0.0566], ["Si", 0.0001, 0.8334, 0.0568], ["Si", 0.9997, 0.333, 0.0574], ["C", 0.1667, 0.5, 0.0713], ["C", 0.3333, 0.8333, 0.0713], ["C", 0.1667, 1.0, 0.0713], ["C", 0.3333, 0.3333, 0.0713], ["C", 0.5, 0.6667, 0.0713], ["C", 0.5, 0.1667, 0.0713], ["C", 0.6667, 0.5, 0.0713], ["C", 0.8333, 0.8333, 0.0713], ["C", 0.6667, 1.0, 0.0713], ["C", 0.8333, 0.3333, 0.0713], ["C", 0.0, 0.6667, 0.0713], ["C", 0.0, 0.1667, 0.0713], ["Si", 0.1667, 0.5, 0.1142], ["Si", 0.3333, 0.8333, 0.1142], ["Si", 0.1667, 1.0, 0.1142], ["Si", 0.3333, 0.3333, 0.1142], ["Si", 0.5, 0.6667, 0.1142], ["Si", 0.5, 0.1667, 0.1142], ["Si", 0.6667, 0.5, 0.1142], ["Si", 0.8333, 0.8333, 0.1142], ["Si", 0.6667, 1.0, 0.1142], ["Si", 0.8333, 0.3333, 0.1142], ["Si", 0.0, 0.6667, 0.1142], ["Si", 0.0, 0.1667, 0.1142], ["C", 0.1667, 0.6667, 0.1286], ["C", 0.3333, 0.0, 0.1286], ["C", 0.1667, 0.1667, 0.1286], ["C", 0.3333, 0.5, 0.1286], ["C", 0.5, 0.8333, 0.1286], ["C", 0.5, 0.3333, 0.1286], ["C", 0.6667, 0.6667, 0.1286], ["C", 0.8333, 0.0, 0.1286], ["C", 0.6667, 0.1667, 0.1286], ["C", 0.8333, 0.5, 0.1286], ["C", 0.0, 0.8333, 0.1286], ["C", 0.0, 0.3333, 0.1286], ["Si", 0.1667, 0.6667, 0.1714], ["Si", 0.3333, 0.0, 0.1714], ["Si", 0.1667, 0.1667, 0.1714], ["Si", 0.3333, 0.5, 0.1714], ["Si", 0.5, 0.8333, 0.1714], ["Si", 0.5, 0.3333, 0.1714], ["Si", 0.6667, 0.6667, 0.1714], ["Si", 0.8333, 0.0, 0.1714], ["Si", 0.6667, 0.1667, 0.1714], ["Si", 0.8333, 0.5, 0.1714], ["Si", 0.0, 0.8333, 0.1714], ["Si", 0.0, 0.3333, 0.1714], ["C", 1.0, 0.5, 0.1855], ["C", 0.1667, 0.8333, 0.1855], ["C", 0.0, 0.0, 0.1855], ["C", 0.1667, 0.3333, 0.1855], ["C", 0.3333, 0.6667, 0.1855], ["C", 0.3333, 0.1667, 0.1855], ["C", 0.5, 0.5, 0.1855], ["C", 0.6667, 0.8333, 0.1855], ["C", 0.5, 1.0, 0.1855], ["C", 0.6667, 0.3333, 0.1855], ["C", 0.8333, 0.6667, 0.1855], ["C", 0.8333, 0.1667, 0.1855], ["Si", 1.0, 0.5, 0.2285], ["Si", 0.1667, 0.8333, 0.2285], ["Si", 0.0, 0.0, 0.2285], ["Si", 0.1667, 0.3333, 0.2285], ["Si", 0.3333, 0.6667, 0.2285], ["Si", 0.3333, 0.1667, 0.2285], ["Si", 0.5, 0.5, 0.2285], ["Si", 0.6667, 0.8333, 0.2285], ["Si", 0.5, 1.0, 0.2285], ["Si", 0.6667, 0.3333, 0.2285], ["Si", 0.8333, 0.6667, 0.2285], ["Si", 0.8333, 0.1667, 0.2285], ["C", 0.1667, 0.6667, 0.2428], ["C", 0.3333, 0.0, 0.2428], ["C", 0.1667, 0.1667, 0.2428], ["C", 0.3333, 0.5, 0.2428], ["C", 0.5, 0.8333, 0.2428], ["C", 0.5, 0.3333, 0.2428], ["C", 0.6667, 0.6667, 0.2428], ["C", 0.8333, 0.0, 0.2428], ["C", 0.6667, 0.1667, 0.2428], ["C", 0.8333, 0.5, 0.2428], ["C", 0.0, 0.8333, 0.2428], ["C", 0.0, 0.3333, 0.2428], ["H", 0.1667, 0.6667, 0.2671], ["H", 0.3333, 0.0, 0.2671], ["H", 0.1667, 0.1667, 0.2671], ["H", 0.3333, 0.5, 0.2671], ["H", 0.5, 0.8333, 0.2671], ["H", 0.5, 0.3333, 0.2671], ["H", 0.6667, 0.6667, 0.2671], ["H", 0.8333, 0.0, 0.2671], ["H", 0.6667, 0.1667, 0.2671], ["H", 0.8333, 0.5, 0.2671], ["H", 0.0, 0.8333, 0.2671], ["H", 0.0, 0.3333, 0.2671], ["O", 0.2679, 0.869, 0.7239], ["Zr", 0.7954, 0.399, 0.8725], ["O", 0.8354, 0.1656, 0.6576], ["Zr", 0.302, 0.2957, 0.6883], ["O", 0.4803, 0.2068, 0.8227], ["Zr", 0.3757, 0.0357, 0.6869], ["N", 0.1842, 0.7731, 0.8422], ["O", 0.6664, 0.0019, 0.7667], ["N", 0.6514, 0.3445, 0.9578], ["O", 0.5949, 0.37, 0.8789], ["O", 0.5152, 0.0041, 0.6572], ["O", 0.524, 0.3781, 0.7709], ["Zr", 0.7948, 0.4868, 0.6915], ["O", 0.4806, 0.4455, 0.8317], ["N", 0.3489, 0.1771, 0.659], ["N", 0.2815, 0.6088, 0.9022], ["Zr", 0.3682, 0.7898, 0.8703], ["Zr", 0.9967, 0.3142, 0.6933], ["N", 0.4031, 0.4378, 0.8924], ["N", 0.8394, 0.1301, 0.7157], ["O", 0.3347, 0.6686, 0.9619], ["O", 0.3052, 0.1396, 0.7159], ["N", 0.0139, 0.9989, 0.9589], ["O", 0.6934, 0.5748, 0.7199], ["O", 0.144, 0.4984, 0.7122], ["Zr", 0.4689, 0.6447, 0.9278], ["O", 0.8305, 0.0082, 0.912], ["O", 0.6617, 0.6821, 0.9053], ["Zr", 0.018, 0.1829, 0.9403], ["O", 0.8247, 0.6042, 0.8548], ["O", 0.482, 0.4947, 0.6611], ["N", 0.4305, 0.0731, 0.7712], ["O", 0.1932, 0.2718, 0.8387], ["O", 0.1782, 0.1654, 0.7727], ["Zr", 0.4501, 0.8649, 0.7539], ["O", 0.8319, 0.6687, 0.6596], ["O", 0.135, 0.2599, 0.7209], ["O", 0.4851, 0.4978, 0.9596], ["Zr", 0.5499, 0.6618, 0.6977], ["N", 0.5034, 0.9334, 0.8344], ["Si", 0.5416, 0.2431, 0.7877], ["Zr", 0.1612, 0.6515, 0.9342], ["O", 0.9904, 0.9901, 0.6587], ["O", 0.2139, 0.0479, 0.8426], ["N", 0.7409, 0.2152, 0.9003], ["O", 0.9966, 0.4912, 0.6605], ["Zr", 0.4721, 0.3215, 0.9319], ["O", 0.517, 0.7393, 0.7807], ["Zr", 0.9932, 0.8412, 0.6874], ["Zr", 0.858, 0.9855, 0.7457], ["Zr", 0.6662, 0.9033, 0.8135], ["O", 0.4994, 0.0034, 0.9621], ["O", 0.5499, 0.0302, 0.7143], ["Zr", 0.0626, 0.0678, 0.8141], ["O", 0.8622, 0.3743, 0.7152], ["O", 0.5279, 0.853, 0.9028], ["N", 0.3262, 0.1686, 0.9592], ["Si", 0.1434, 0.2905, 0.7585], ["O", 0.1279, 0.9264, 0.7934], ["N", 0.8368, 0.1807, 0.96], ["N", 0.0146, 0.5028, 0.9625], ["N", 0.7195, 0.2965, 0.7829], ["Zr", 0.0274, 0.7376, 0.8768], ["O", 0.889, 0.3144, 0.8451], ["O", 0.1743, 0.8284, 0.9617], ["O", 0.8668, 0.0396, 0.8376], ["O", 0.8377, 0.6775, 0.9617], ["Zr", 0.1988, 0.6802, 0.6943], ["O", 0.157, 0.3212, 0.6595], ["Zr", 0.2137, 0.9978, 0.7529], ["O", 0.3231, 0.6681, 0.6592], ["O", 0.0169, 0.9369, 0.7283], ["Zr", 0.6857, 0.9925, 0.686], ["Zr", 0.3341, 0.9723, 0.8174], ["O", 0.1722, 0.3417, 0.964], ["Zr", 0.4118, 0.5514, 0.8048], ["N", 0.7192, 0.8449, 0.7129], ["Si", 0.1923, 0.664, 0.815], ["Zr", 0.2254, 0.4337, 0.8743], ["Zr", 0.8671, 0.1448, 0.8768], ["Zr", 0.7123, 0.1987, 0.7405], ["O", 0.287, 0.7817, 0.7871], ["N", 0.056, 0.271, 0.8971], ["N", 0.9555, 0.5413, 0.902], ["Zr", 0.195, 0.9872, 0.9298], ["O", 0.4342, 0.4464, 0.7204], ["O", 0.2333, 0.8335, 0.9022], ["O", 0.6811, 0.3501, 0.6578], ["O", 0.8652, 0.9258, 0.7888], ["O", 0.9925, 0.6632, 0.7044], ["Si", 0.5628, 0.4234, 0.7353], ["Zr", 0.648, 0.0068, 0.9344], ["O", 0.6098, 0.7197, 0.8355], ["O", 0.6362, 0.8099, 0.6575], ["Zr", 0.8385, 0.8246, 0.9332], ["O", 0.6021, 0.3102, 0.7192], ["N", 0.0075, 0.8822, 0.9017], ["Zr", 0.8336, 0.366, 0.9388], ["N", 0.1842, 0.8597, 0.6637], ["N", 0.6524, 0.83, 0.9575], ["O", 0.4194, 0.7339, 0.716], ["O", 0.344, 0.148, 0.9004], ["Zr", 0.3693, 0.2501, 0.8587], ["O", 0.2689, 0.4441, 0.7717], ["Zr", 0.6231, 0.5775, 0.8654], ["N", 0.285, 0.5932, 0.8343], ["O", 0.0445, 0.5515, 0.7982], ["N", 0.973, 0.2311, 0.772], ["Zr", 0.9132, 0.3427, 0.8]]}, "structure_after_r2scan": {"lattice_angstrom": [[9.228, 5.328, 0.0], [-9.228, 5.328, 0.0], [0.0, 0.0, 44.077]], "sites_fractional": [["Si", 0.9991, 0.4983, 0.6231], ["Si", 0.1705, 0.8377, 0.6241], ["Si", 0.9978, 0.9982, 0.6222], ["Si", 0.1648, 0.3301, 0.6217], ["Si", 0.3299, 0.6655, 0.6226], ["Si", 0.336, 0.1671, 0.6212], ["Si", 0.4959, 0.4965, 0.6232], ["Si", 0.66, 0.8261, 0.6208], ["Si", 0.5029, 0.9998, 0.6201], ["Si", 0.6679, 0.3348, 0.6217], ["Si", 0.8324, 0.6653, 0.6219], ["Si", 0.833, 0.166, 0.6206], ["C", 0.1645, 0.667, 0.6089], ["C", 0.335, 0.9997, 0.6074], ["C", 0.1655, 0.1647, 0.6078], ["C", 0.3314, 0.4986, 0.6084], ["C", 0.4971, 0.8304, 0.6069], ["C", 0.5011, 0.3349, 0.6075], ["C", 0.6642, 0.6621, 0.6082], ["C", 0.8298, 0.9963, 0.6079], ["C", 0.6678, 0.1681, 0.607], ["C", 0.8349, 0.5007, 0.6078], ["C", 0.0004, 0.8326, 0.6085], ["C", 0.0003, 0.3331, 0.6078], ["Si", 0.1659, 0.667, 0.5654], ["Si", 0.3332, 0.9995, 0.5647], ["Si", 0.1663, 0.1662, 0.5648], ["Si", 0.333, 0.4996, 0.5651], ["Si", 0.499, 0.8325, 0.5644], ["Si", 0.5003, 0.334, 0.5648], ["Si", 0.6659, 0.6652, 0.5648], ["Si", 0.8326, 0.9991, 0.5647], ["Si", 0.6668, 0.1672, 0.5644], ["Si", 0.834, 0.5005, 0.5649], ["Si", 0.0005, 0.8329, 0.5651], ["Si", 0.0003, 0.3337, 0.5647], ["C", 0.1667, 0.5, 0.5505], ["C", 0.3333, 0.8333, 0.5505], ["C", 0.1667, 1.0, 0.5505], ["C", 0.3333, 0.3333, 0.5505], ["C", 0.5, 0.6667, 0.5505], ["C", 0.5, 0.1667, 0.5505], ["C", 0.6667, 0.5, 0.5505], ["C", 0.8333, 0.8333, 0.5505], ["C", 0.6667, 1.0, 0.5505], ["C", 0.8333, 0.3333, 0.5505], ["C", 0.0, 0.6667, 0.5505], ["C", 0.0, 0.1667, 0.5505], ["Si", 0.1667, 0.5, 0.5075], ["Si", 0.3333, 0.8333, 0.5075], ["Si", 0.1667, 1.0, 0.5075], ["Si", 0.3333, 0.3333, 0.5075], ["Si", 0.5, 0.6667, 0.5075], ["Si", 0.5, 0.1667, 0.5075], ["Si", 0.6667, 0.5, 0.5075], ["Si", 0.8333, 0.8333, 0.5075], ["Si", 0.6667, 1.0, 0.5075], ["Si", 0.8333, 0.3333, 0.5075], ["Si", 0.0, 0.6667, 0.5075], ["Si", 0.0, 0.1667, 0.5075], ["C", 0.1667, 0.6667, 0.4932], ["C", 0.3333, 0.0, 0.4932], ["C", 0.1667, 0.1667, 0.4932], ["C", 0.3333, 0.5, 0.4932], ["C", 0.5, 0.8333, 0.4932], ["C", 0.5, 0.3333, 0.4932], ["C", 0.6667, 0.6667, 0.4932], ["C", 0.8333, 0.0, 0.4932], ["C", 0.6667, 0.1667, 0.4932], ["C", 0.8333, 0.5, 0.4932], ["C", 0.0, 0.8333, 0.4932], ["C", 0.0, 0.3333, 0.4932], ["Si", 0.1667, 0.6667, 0.4503], ["Si", 0.3333, 0.0, 0.4503], ["Si", 0.1667, 0.1667, 0.4503], ["Si", 0.3333, 0.5, 0.4503], ["Si", 0.5, 0.8333, 0.4503], ["Si", 0.5, 0.3333, 0.4503], ["Si", 0.6667, 0.6667, 0.4503], ["Si", 0.8333, 0.0, 0.4503], ["Si", 0.6667, 0.1667, 0.4503], ["Si", 0.8333, 0.5, 0.4503], ["Si", 0.0, 0.8333, 0.4503], ["Si", 0.0, 0.3333, 0.4503], ["C", 1.0, 0.5, 0.4362], ["C", 0.1667, 0.8333, 0.4362], ["C", 0.0, 0.0, 0.4362], ["C", 0.1667, 0.3333, 0.4362], ["C", 0.3333, 0.6667, 0.4362], ["C", 0.3333, 0.1667, 0.4362], ["C", 0.5, 0.5, 0.4362], ["C", 0.6667, 0.8333, 0.4362], ["C", 0.5, 1.0, 0.4362], ["C", 0.6667, 0.3333, 0.4362], ["C", 0.8333, 0.6667, 0.4362], ["C", 0.8333, 0.1667, 0.4362], ["Si", 1.0, 0.5, 0.3932], ["Si", 0.1667, 0.8333, 0.3932], ["Si", 0.0, 0.0, 0.3932], ["Si", 0.1667, 0.3333, 0.3932], ["Si", 0.3333, 0.6667, 0.3932], ["Si", 0.3333, 0.1667, 0.3932], ["Si", 0.5, 0.5, 0.3932], ["Si", 0.6667, 0.8333, 0.3932], ["Si", 0.5, 1.0, 0.3932], ["Si", 0.6667, 0.3333, 0.3932], ["Si", 0.8333, 0.6667, 0.3932], ["Si", 0.8333, 0.1667, 0.3932], ["C", 0.1667, 0.6667, 0.3789], ["C", 0.3333, 0.0, 0.3789], ["C", 0.1667, 0.1667, 0.3789], ["C", 0.3333, 0.5, 0.3789], ["C", 0.5, 0.8333, 0.3789], ["C", 0.5, 0.3333, 0.3789], ["C", 0.6667, 0.6667, 0.3789], ["C", 0.8333, 0.0, 0.3789], ["C", 0.6667, 0.1667, 0.3789], ["C", 0.8333, 0.5, 0.3789], ["C", 0.0, 0.8333, 0.3789], ["C", 0.0, 0.3333, 0.3789], ["H", 0.1667, 0.6667, 0.3547], ["H", 0.3333, 0.0, 0.3547], ["H", 0.1667, 0.1667, 0.3547], ["H", 0.3333, 0.5, 0.3547], ["H", 0.5, 0.8333, 0.3547], ["H", 0.5, 0.3333, 0.3547], ["H", 0.6667, 0.6667, 0.3547], ["H", 0.8333, 0.0, 0.3547], ["H", 0.6667, 0.1667, 0.3547], ["H", 0.8333, 0.5, 0.3547], ["H", 0.0, 0.8333, 0.3547], ["H", 0.0, 0.3333, 0.3547], ["Si", 0.0022, 0.5007, 0.0011], ["Si", 0.1677, 0.832, 0.0004], ["Si", 0.0038, 0.9998, 0.999], ["Si", 0.1682, 0.3358, 0.0016], ["Si", 0.3345, 0.6679, 0.0004], ["Si", 0.3311, 0.1671, 0.9989], ["Si", 0.4983, 0.5004, 0.999], ["Si", 0.6644, 0.8329, 0.9977], ["Si", 0.499, 0.0012, 0.9999], ["Si", 0.6626, 0.3353, 0.9983], ["Si", 0.8337, 0.6669, 0.9995], ["Si", 0.8338, 0.1697, 0.0002], ["C", 0.1689, 0.668, 0.0147], ["C", 0.3326, 0.0008, 0.0137], ["C", 0.1667, 0.1672, 0.0145], ["C", 0.3352, 0.5026, 0.0143], ["C", 0.5002, 0.8346, 0.0138], ["C", 0.4977, 0.3344, 0.0135], ["C", 0.6656, 0.6667, 0.013], ["C", 0.8337, 0.9997, 0.0128], ["C", 0.6656, 0.1689, 0.0137], ["C", 0.8323, 0.4999, 0.0137], ["C", 0.0012, 0.8327, 0.0139], ["C", 0.0005, 0.3337, 0.0153], ["Si", 0.1672, 0.6671, 0.0574], ["Si", 0.3331, 0.0002, 0.0568], ["Si", 0.1665, 0.1663, 0.057], ["Si", 0.3341, 0.5006, 0.0572], ["Si", 0.5003, 0.8335, 0.0568], ["Si", 0.4996, 0.3336, 0.0566], ["Si", 0.6661, 0.6665, 0.0564], ["Si", 0.8333, 0.9996, 0.0563], ["Si", 0.6665, 0.1674, 0.0567], ["Si", 0.8326, 0.4996, 0.0567], ["Si", 0.0002, 0.8333, 0.0569], ["Si", 0.9996, 0.3329, 0.0575], ["C", 0.1667, 0.5, 0.0713], ["C", 0.3333, 0.8333, 0.0713], ["C", 0.1667, 1.0, 0.0713], ["C", 0.3333, 0.3333, 0.0713], ["C", 0.5, 0.6667, 0.0713], ["C", 0.5, 0.1667, 0.0713], ["C", 0.6667, 0.5, 0.0713], ["C", 0.8333, 0.8333, 0.0713], ["C", 0.6667, 1.0, 0.0713], ["C", 0.8333, 0.3333, 0.0713], ["C", 0.0, 0.6667, 0.0713], ["C", 0.0, 0.1667, 0.0713], ["Si", 0.1667, 0.5, 0.1142], ["Si", 0.3333, 0.8333, 0.1142], ["Si", 0.1667, 1.0, 0.1142], ["Si", 0.3333, 0.3333, 0.1142], ["Si", 0.5, 0.6667, 0.1142], ["Si", 0.5, 0.1667, 0.1142], ["Si", 0.6667, 0.5, 0.1142], ["Si", 0.8333, 0.8333, 0.1142], ["Si", 0.6667, 1.0, 0.1142], ["Si", 0.8333, 0.3333, 0.1142], ["Si", 0.0, 0.6667, 0.1142], ["Si", 0.0, 0.1667, 0.1142], ["C", 0.1667, 0.6667, 0.1286], ["C", 0.3333, 0.0, 0.1286], ["C", 0.1667, 0.1667, 0.1286], ["C", 0.3333, 0.5, 0.1286], ["C", 0.5, 0.8333, 0.1286], ["C", 0.5, 0.3333, 0.1286], ["C", 0.6667, 0.6667, 0.1286], ["C", 0.8333, 0.0, 0.1286], ["C", 0.6667, 0.1667, 0.1286], ["C", 0.8333, 0.5, 0.1286], ["C", 0.0, 0.8333, 0.1286], ["C", 0.0, 0.3333, 0.1286], ["Si", 0.1667, 0.6667, 0.1714], ["Si", 0.3333, 0.0, 0.1714], ["Si", 0.1667, 0.1667, 0.1714], ["Si", 0.3333, 0.5, 0.1714], ["Si", 0.5, 0.8333, 0.1714], ["Si", 0.5, 0.3333, 0.1714], ["Si", 0.6667, 0.6667, 0.1714], ["Si", 0.8333, 0.0, 0.1714], ["Si", 0.6667, 0.1667, 0.1714], ["Si", 0.8333, 0.5, 0.1714], ["Si", 0.0, 0.8333, 0.1714], ["Si", 0.0, 0.3333, 0.1714], ["C", 1.0, 0.5, 0.1855], ["C", 0.1667, 0.8333, 0.1855], ["C", 0.0, 0.0, 0.1855], ["C", 0.1667, 0.3333, 0.1855], ["C", 0.3333, 0.6667, 0.1855], ["C", 0.3333, 0.1667, 0.1855], ["C", 0.5, 0.5, 0.1855], ["C", 0.6667, 0.8333, 0.1855], ["C", 0.5, 1.0, 0.1855], ["C", 0.6667, 0.3333, 0.1855], ["C", 0.8333, 0.6667, 0.1855], ["C", 0.8333, 0.1667, 0.1855], ["Si", 1.0, 0.5, 0.2285], ["Si", 0.1667, 0.8333, 0.2285], ["Si", 0.0, 0.0, 0.2285], ["Si", 0.1667, 0.3333, 0.2285], ["Si", 0.3333, 0.6667, 0.2285], ["Si", 0.3333, 0.1667, 0.2285], ["Si", 0.5, 0.5, 0.2285], ["Si", 0.6667, 0.8333, 0.2285], ["Si", 0.5, 1.0, 0.2285], ["Si", 0.6667, 0.3333, 0.2285], ["Si", 0.8333, 0.6667, 0.2285], ["Si", 0.8333, 0.1667, 0.2285], ["C", 0.1667, 0.6667, 0.2428], ["C", 0.3333, 0.0, 0.2428], ["C", 0.1667, 0.1667, 0.2428], ["C", 0.3333, 0.5, 0.2428], ["C", 0.5, 0.8333, 0.2428], ["C", 0.5, 0.3333, 0.2428], ["C", 0.6667, 0.6667, 0.2428], ["C", 0.8333, 0.0, 0.2428], ["C", 0.6667, 0.1667, 0.2428], ["C", 0.8333, 0.5, 0.2428], ["C", 0.0, 0.8333, 0.2428], ["C", 0.0, 0.3333, 0.2428], ["H", 0.1667, 0.6667, 0.2671], ["H", 0.3333, 0.0, 0.2671], ["H", 0.1667, 0.1667, 0.2671], ["H", 0.3333, 0.5, 0.2671], ["H", 0.5, 0.8333, 0.2671], ["H", 0.5, 0.3333, 0.2671], ["H", 0.6667, 0.6667, 0.2671], ["H", 0.8333, 0.0, 0.2671], ["H", 0.6667, 0.1667, 0.2671], ["H", 0.8333, 0.5, 0.2671], ["H", 0.0, 0.8333, 0.2671], ["H", 0.0, 0.3333, 0.2671], ["O", 0.2731, 0.8671, 0.7242], ["Zr", 0.7985, 0.3946, 0.8719], ["O", 0.8362, 0.1645, 0.658], ["Zr", 0.3054, 0.2954, 0.6883], ["O", 0.4884, 0.2076, 0.823], ["Zr", 0.3769, 0.0329, 0.6866], ["N", 0.1946, 0.772, 0.8425], ["O", 0.6704, 0.9999, 0.7672], ["N", 0.6539, 0.3414, 0.9585], ["O", 0.5988, 0.3677, 0.8794], ["O", 0.5162, 0.0031, 0.6576], ["O", 0.53, 0.3807, 0.7718], ["Zr", 0.7987, 0.4836, 0.6917], ["O", 0.4758, 0.4412, 0.8337], ["N", 0.3467, 0.1726, 0.6596], ["N", 0.284, 0.6043, 0.9023], ["Zr", 0.3728, 0.7848, 0.8704], ["Zr", 0.9987, 0.3113, 0.6931], ["N", 0.4065, 0.4347, 0.8944], ["N", 0.8428, 0.1263, 0.7158], ["O", 0.3344, 0.6651, 0.9623], ["O", 0.3136, 0.141, 0.7166], ["N", 0.0155, 0.9978, 0.9593], ["O", 0.6976, 0.5742, 0.7204], ["O", 0.1443, 0.4948, 0.7126], ["Zr", 0.4703, 0.642, 0.9283], ["O", 0.8334, 0.007, 0.9124], ["O", 0.6632, 0.6785, 0.9061], ["Zr", 0.0182, 0.1811, 0.9404], ["O", 0.8276, 0.6031, 0.8557], ["O", 0.4816, 0.491, 0.6613], ["N", 0.437, 0.0729, 0.7718], ["O", 0.1906, 0.2577, 0.8403], ["O", 0.1796, 0.1612, 0.7732], ["Zr", 0.4582, 0.8608, 0.7536], ["O", 0.8319, 0.6649, 0.6601], ["O", 0.1376, 0.2563, 0.7213], ["O", 0.4868, 0.4959, 0.9605], ["Zr", 0.5545, 0.6596, 0.6976], ["N", 0.5127, 0.9331, 0.8356], ["Si", 0.5478, 0.2434, 0.7878], ["Zr", 0.1622, 0.6482, 0.9341], ["O", 0.9912, 0.9885, 0.6594], ["O", 0.2227, 0.0414, 0.8434], ["N", 0.7462, 0.215, 0.9002], ["O", 0.9958, 0.4889, 0.661], ["Zr", 0.4741, 0.3191, 0.9327], ["O", 0.5245, 0.7367, 0.7811], ["Zr", 0.9936, 0.8368, 0.6871], ["Zr", 0.8641, 0.9826, 0.7453], ["Zr", 0.6741, 0.8999, 0.8135], ["O", 0.5024, 0.0012, 0.9627], ["O", 0.554, 0.0288, 0.7149], ["Zr", 0.0682, 0.0597, 0.8146], ["O", 0.8656, 0.3708, 0.7155], ["O", 0.5279, 0.8482, 0.904], ["N", 0.3273, 0.1657, 0.9597], ["Si", 0.1448, 0.2857, 0.7587], ["O", 0.1363, 0.9243, 0.7934], ["N", 0.8378, 0.1798, 0.9605], ["N", 0.0139, 0.5019, 0.9628], ["N", 0.7253, 0.2965, 0.7833], ["Zr", 0.0315, 0.7358, 0.8761], ["O", 0.8918, 0.3078, 0.8446], ["O", 0.1746, 0.825, 0.9622], ["O", 0.8731, 0.0278, 0.8389], ["O", 0.8366, 0.6773, 0.9625], ["Zr", 0.1988, 0.6764, 0.6943], ["O", 0.159, 0.3195, 0.6599], ["Zr", 0.2188, 0.9962, 0.7526], ["O", 0.3238, 0.6659, 0.6596], ["O", 0.0207, 0.9323, 0.7283], ["Zr", 0.6882, 0.9919, 0.686], ["Zr", 0.3454, 0.9712, 0.8173], ["O", 0.1696, 0.3374, 0.9646], ["Zr", 0.4182, 0.5478, 0.8044], ["N", 0.7204, 0.8428, 0.7137], ["Si", 0.2009, 0.663, 0.815], ["Zr", 0.231, 0.4288, 0.8743], ["Zr", 0.8736, 0.142, 0.8766], ["Zr", 0.717, 0.1968, 0.741], ["O", 0.2974, 0.781, 0.7873], ["N", 0.0599, 0.2706, 0.8977], ["N", 0.9595, 0.5388, 0.9017], ["Zr", 0.1985, 0.9829, 0.9301], ["O", 0.4372, 0.4439, 0.721], ["O", 0.2373, 0.8302, 0.9028], ["O", 0.6797, 0.3468, 0.6585], ["O", 0.8704, 0.9241, 0.7887], ["O", 0.994, 0.661, 0.7053], ["Si", 0.5671, 0.4231, 0.7358], ["Zr", 0.6494, 0.005, 0.9346], ["O", 0.6144, 0.7171, 0.8365], ["O", 0.6398, 0.8094, 0.6581], ["Zr", 0.84, 0.8224, 0.9334], ["O", 0.6079, 0.3099, 0.7205], ["N", 0.0112, 0.8762, 0.9028], ["Zr", 0.8357, 0.3646, 0.9387], ["N", 0.1839, 0.8549, 0.6642], ["N", 0.6556, 0.8302, 0.9581], ["O", 0.4219, 0.7276, 0.7165], ["O", 0.3474, 0.1456, 0.9011], ["Zr", 0.3733, 0.2432, 0.8592], ["O", 0.2689, 0.4382, 0.7725], ["Zr", 0.6256, 0.5746, 0.8662], ["N", 0.2912, 0.5889, 0.8341], ["O", 0.05, 0.5523, 0.7991], ["N", 0.974, 0.2267, 0.7718], ["Zr", 0.9204, 0.3435, 0.7996]]}, "definitions": "The barrier for holes is the channel's valence edge less the insulator's, and that for electrons is the insulator's conduction edge less the channel's. By our own rule, the glass's valence edge passes over one filled level for every 20 anions, which in oxides usually puts it 0.2 to 0.7 eV under the highest, and with nitrogen can put it further. Its conduction edge passes over up to as many empty levels that are spread over fewer than ten atoms.", "run_times": ["r²SCAN and HSE06 on the channel's crystal (8 atoms): 8 s on 16 vCPUs (Intel Xeon).", "melt, quench and vibrations of the glass with PET-MAD, 6 runs (104 atoms): 946 to 2,155 s each on 4 vCPUs (AMD EPYC, Intel Xeon).", "r²SCAN relaxation of the glass in the DFT code, 6 runs (104 atoms): 159 to 1,494 s each on 16 vCPUs (AMD EPYC, Intel Xeon).", "levels of the glass in the DFT code, once with HSE06 and twice with dielectric-dependent PBE0, 6 runs (104 atoms): 212 to 431 s each on 16 vCPUs (AMD EPYC).", "melt and quench of the insulator on the channel with PET-MAD, 10 runs (277 atoms): 911 to 1,389 s each on 16 vCPUs (AMD EPYC, Intel Xeon).", "r²SCAN relaxation of the stack in the DFT code, 10 runs (373 atoms): 162 to 456 s each on 16 vCPUs (AMD EPYC, Intel Xeon)."]}